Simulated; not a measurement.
{"formula": "Dy2O3", "space_group": "P-3m1", "property": "point defect", "of": {"defect": "Ca on Dy's site"}, "method": {"name": "r²SCAN supercell at one k-point, searched from several starting structures in PBEsol, corrected for its size, and set against HSE06's band edges", "program": "VASP 6.6.1, with our DFT code for the band edges and the permittivity, and pydefect 0.10.1 for the correction", "known_error": "Twenty-four acceptors' levels were 0.26 eV from measured ones on average, and mostly too deep, and localised holes were up to 0.8 eV too deep; formation energies were 0.5 eV off for Schottky and Frenkel pairs, nearly all in halides, and a like calculation of neutral oxygen vacancies was 0.8 eV off."}, "notes": ["Charges from +1 to −1 were calculated, in a supercell of 70 atoms whose images lie 9.7 Å apart. There, at one mean-value k-point, away from Γ, VASP relaxed seven defect structures with PBEsol, and then, with r²SCAN, the best at each charge that the defect held. A relaxation stops, often at its first step in the second functional, once it is predicted to gain under 4 meV more in the first or 8 meV in the second, and that gain is counted. One that runs out of steps may have up to 50 meV left. The size correction (after Kumagai and Oba) uses a static permittivity of 18.4 to 18.8 by axis.", "Aligned by the mean electrostatic potential, HSE06's valence-band top lies 0.71 eV below r²SCAN's, and its conduction-band bottom 0.32 eV above r²SCAN's, whose gap is 4.72 eV with the supercell's settings. The 4f electrons of Dy are held in the core, so any band edge, level or trapping that they would bring is left out. Unless it is said below, a deep level stays put while those edges move, so its depth changes by that edge's shift.", "The remaining notes are on the crystal's structure and ground state.", "Dy is calculated as trivalent, with its 4f electrons held in the core, so their moment and levels are left out. Its PAW file is pslibrary's, regenerated with an added f projector that was set by agreement with VASP.", "The gap in r²SCAN is usually too narrow, but the 4f levels that are left out, above all Pr's and Tb's, can really lie inside a wide gap, and make the real one narrower still."], "caution": "Some of these results are doubtful; see the notes after them.", "structure": {"cell": {"a": 3.656, "c": 5.808}, "sites": [["Dy", "2d", "1/3", "2/3", 0.2491], ["O", "1a", 0, 0, 0], ["O", "2d", "1/3", "2/3", 0.6459]], "relaxed_in": "r²SCAN", "starting_structure": "a calculated one from the Open Quantum Materials Database"}, "values": {"host_band_gap_eV": 5.75, "stable_charges": [1, 0, -1], "transition_levels": [{"charges": "+1/0", "above_valence_band_eV": null, "below_conduction_band_eV": null}, {"charges": "0/-1", "above_valence_band_eV": 0.75, "below_conduction_band_eV": 5.0, "kind": "hole localised at the defect"}], "formation_energy_with_fermi_level_at_valence_band_top_eV": {"+1": 1.14, "0": 1.55, "-1": 2.3}, "formation_energy_with_fermi_level_in_mid_gap_eV": -0.58, "growth_for_these_energies": {"favours_the_defect": "most", "chemical_potentials_from_elements_at_0_K_eV": {"Ca": -5.34, "Dy": -8.02}, "in_equilibrium_with": ["O₂ gas at 1000 K and 1 bar", "solid CaO from the Materials Project"]}, "unpaired_electrons_outside_4f_shells": {"+1": 0, "0": 1, "-1": 0}, "capture_of_a_carrier": {"charge_before": 0, "captures": "electron", "zero_phonon_line_eV": 5.0, "relaxation_energy_eV": 1.03, "mean_phonon_energy_meV": 45, "huang_rhys_factor": 22.8, "classical_barrier_to_nonradiative_capture_eV": 3.84, "emission_peak_if_radiative_eV": 3.97, "emission_width_at_300_K_eV": 0.61}}, "ground_state": {"method": "r²SCAN", "program": "our DFT code", "energy_above_hull_meV_per_atom": 44, "magnetic_order_without_4f_moments": "none"}, "notes_on_the_results": {"notes": ["The level (+1/0) isn't settled, since if the localised hole comes out too deep, it comes out too near the valence band. The crossing (+1/−1) doesn't depend on that, and lies 0.58 eV above the valence-band top. At the level (0/−1) the hole is localised on a single O (one with 1 Ca and 3 Dy neighbours). Its energy is taken from the orbital that it empties, in the distorted cell with that orbital filled, since r²SCAN would spread it out, and moves with the valence-band top from r²SCAN to HSE06.", "At a charge of −1, it has 7 O at 2.23 to 2.69 Å, where Dy had 7 O at 2.20 to 2.56 Å. At a charge of +1, it has 7 O at 2.23 to 2.58 Å, where Dy had 7 O at 2.20 to 2.56 Å, and lies 0.4 Å off the site. At a charge of 0 the defect has the localised hole. 57% of its orbital is on one O. The O's 3 bonds to Dy, of 2.17 Å, lengthen by 0.07 Å, and its bond to Ca, of 2.41 Å, lengthens by 0.27 Å.", "At a charge of 0 the defect can capture an electron from the conduction-band bottom, which frees 5.00 eV. The atoms then move, by 2.7 amu^½ Å in mass-weighted distance, and give 1.03 eV to phonons, so the emission peaks at 3.97 eV. Of that relaxation, 0.36 eV is the correction for the cell's size, mostly for the ions' polarisation beyond it. The motion and its forces are only those within the cell. By the forces that set off that motion, the phonons' mean energy is 45 meV, and so the Huang–Rhys factor is 23. That makes the band 0.51 eV wide at half its height in the cold, and 0.61 eV at 300 K. The two states' parabolas cross 3.8 eV up, which is the classical barrier to capture without light. Any error in HSE06's gap passes into these energies. Stiff modes rule the phonons' mean energy, so the Huang–Rhys factor is a lower bound. In our tests in GaN, this method's emission peaks were 0.15 to 0.9 eV too low.", "By this method a hole also traps itself in the perfect crystal, by 0.34 eV, so no more than the rest of its depth binds it to the defect.", "These numbers aren't settled, and are only for information. Counted from the valence-band top, the runs put the level (+1/0) at 0.41 eV.", "O₂ is taken as no richer than at 1000 K and 1 bar, and all else is at 0 K. With the Fermi level less than 3.45 eV below the conduction-band bottom its energy is below zero, so it would form until it had pushed the Fermi level back.", "The charge 0 is stable by only 0.17 eV, which is within this method's error, so it may not be stable at all. This Ca has no valence electron left to give once the defect's charge is −1, so at +1 the further holes are on the host's atoms, some of which may have formed a new bond. Only the nearest neighbours are listed, so longer bonds may be left out. HSE06 often makes so wide a gap too narrow, by a few tenths of an eV or, in the widest, by over 2 eV, so levels may lie further from one edge or both than is given, and one just inside the true gap may be missed. The edges' error also passes into the formation energies of charged states, and of those with a shallow or localised carrier.", "The remaining notes are on the crystal's structure and ground state.", "The crystal lies 44 meV per atom above another structure of this formula, one from the Materials Project in space group Ia-3."]}, "run_times": {"this_property": ["Our DFT code, r²SCAN single point (5 atoms, 196 k-points): 5 s on 4 vCPUs (AMD EPYC).", "Our DFT code, HSE06 single point with band energies (5 atoms, 100 k-points, bands at 3 k-points): 19 s on 16 vCPUs (AMD EPYC).", "Our DFT code, r²SCAN single point with band energies (5 atoms, 320 k-points, bands at 4 k-points): 5 s on 4 vCPUs (AMD EPYC).", "Our DFT code, r²SCAN DFPT Γ-point phonons, permittivity and Born charges with their ground state (5 atoms, 196 k-points, 256-point k-mesh for the field's response in a reduced basis, 864-point k-mesh for the sum of the electric susceptibility): 90 s on 4 vCPUs (AMD EPYC).", "pydefect, finite-size charge corrections, 14 runs: 2 to 4 s each on 4 vCPUs (AMD EPYC), summing to 40 s.", "Its runs, timed or not, include those on the perfect crystal, and any on an element, but not those behind its hull of competing phases."]}}